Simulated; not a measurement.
{"formula": "TiGe2", "space_group": "P6_222", "property": "shifts of the vibrations at Γ with pressure", "method": {"name": "harmonic modes at Γ, from force constants by perturbation theory in r²SCAN, in cells with 2% less and more volume, with the shape and atoms relaxed", "program": "The DFT code, with our own scripts for the modes and their slopes", "known_error": "In our only test on a metal, Sb, the slope was nearly twice the measured one, while in 14 insulators without moments, half of 62 measured slopes, all under 10 cm⁻¹ per GPa, were met within 0.4."}, "notes": ["A Grüneisen parameter is −d ln ν/d ln V, and a slope is that times the frequency over the bulk modulus, both at zero pressure and 0 K.", "In our tests, two codes' Grüneisen parameters differed by up to 0.15 for lines above 170 cm⁻¹, and mostly by up to 0.4 for those from 90 to 150, and none under 90 was compared. For a line near 90 cm⁻¹ that pressure softens fast, they were −5.9 and −4.4.", "In our tests on 20 non-magnetic metals in r²SCAN, 1.5 times the k-points along each axis changed the highest line's Grüneisen parameter by 3% or less in 18, and by 10 and 14% in the other two.", "The k-points can move a metal's low modes far: in our tests a denser mesh raised one by half in one metal, and made a large imaginary one real in another."], "caution": "Some of these results are doubtful; see the notes after them.", "values": {"highest_mode_slope_cm-1_per_GPa": 3.9, "highest_mode_gruneisen_parameter": 1.72, "least_gruneisen_parameter_of_modes_from_50_cm-1": 0.7, "modes": [{"frequency_cm-1": 107, "symmetry": "B2", "allowed_in": "neither Raman nor infrared", "gruneisen_parameter": 0.7, "slope_cm-1_per_GPa": 0.6, "kinetic_energy_and_motion": "Ge 81%, Ti 19%"}, {"frequency_cm-1": 125, "symmetry": "E1", "allowed_in": "Raman and infrared", "gruneisen_parameter": 1.5, "slope_cm-1_per_GPa": 1.5, "kinetic_energy_and_motion": "Ge 93%"}, {"frequency_cm-1": 135, "symmetry": "E2", "allowed_in": "Raman", "gruneisen_parameter": 2.6, "slope_cm-1_per_GPa": 2.9, "kinetic_energy_and_motion": "Ge 97%; stretches Ge–Ge"}, {"frequency_cm-1": 136, "symmetry": "A2", "allowed_in": "infrared", "gruneisen_parameter": 2.4, "slope_cm-1_per_GPa": 2.6, "kinetic_energy_and_motion": "Ge 90%; stretches Ge–Ge"}, {"frequency_cm-1": 138, "symmetry": "B1", "allowed_in": "neither Raman nor infrared", "gruneisen_parameter": 2.0, "slope_cm-1_per_GPa": 2.2, "kinetic_energy_and_motion": "Ge 100%"}, {"frequency_cm-1": 146, "symmetry": "E1", "allowed_in": "Raman and infrared", "gruneisen_parameter": 1.6, "slope_cm-1_per_GPa": 1.9, "kinetic_energy_and_motion": "Ge 88%"}, {"frequency_cm-1": 173, "symmetry": "B1", "allowed_in": "neither Raman nor infrared", "gruneisen_parameter": 1.68, "slope_cm-1_per_GPa": 2.3, "kinetic_energy_and_motion": "Ge 80%, Ti 20%; stretches Ge–Ge"}, {"frequency_cm-1": 185, "symmetry": "A1", "allowed_in": "Raman", "gruneisen_parameter": 2.08, "slope_cm-1_per_GPa": 3.1, "kinetic_energy_and_motion": "Ge 100%; stretches Ge–Ge"}, {"frequency_cm-1": 187, "symmetry": "E2", "allowed_in": "Raman", "gruneisen_parameter": 1.71, "slope_cm-1_per_GPa": 2.6, "kinetic_energy_and_motion": "Ge 86%; stretches Ge–Ge and Ti–Ge"}, {"frequency_cm-1": 201, "symmetry": "B2", "allowed_in": "neither Raman nor infrared", "gruneisen_parameter": 2.67, "slope_cm-1_per_GPa": 4.3, "kinetic_energy_and_motion": "Ti 81%, Ge 19%; stretches Ti–Ge"}, {"frequency_cm-1": 211, "symmetry": "E2", "allowed_in": "Raman", "gruneisen_parameter": 1.7, "slope_cm-1_per_GPa": 2.9, "kinetic_energy_and_motion": "Ge 93%; stretches Ge–Ge"}, {"frequency_cm-1": 236, "symmetry": "E1", "allowed_in": "Raman and infrared", "gruneisen_parameter": 2.15, "slope_cm-1_per_GPa": 4.1, "kinetic_energy_and_motion": "Ti 92%; stretches Ti–Ge"}, {"frequency_cm-1": 240, "symmetry": "E1", "allowed_in": "Raman and infrared", "gruneisen_parameter": 1.84, "slope_cm-1_per_GPa": 3.5, "kinetic_energy_and_motion": "Ti 64%, Ge 36%; stretches Ti–Ge"}, {"frequency_cm-1": 267, "symmetry": "B1", "allowed_in": "neither Raman nor infrared", "gruneisen_parameter": 1.86, "slope_cm-1_per_GPa": 4.0, "kinetic_energy_and_motion": "Ti 80%, Ge 20%; stretches Ti–Ge"}, {"frequency_cm-1": 267, "symmetry": "E2", "allowed_in": "Raman", "gruneisen_parameter": 1.83, "slope_cm-1_per_GPa": 4.0, "kinetic_energy_and_motion": "Ti 76%, Ge 24%; stretches Ti–Ge"}, {"frequency_cm-1": 277, "symmetry": "A2", "allowed_in": "infrared", "gruneisen_parameter": 1.72, "slope_cm-1_per_GPa": 3.9, "kinetic_energy_and_motion": "Ti 65%, Ge 35%; stretches Ti–Ge"}], "bulk_modulus_GPa": 124, "percent_change_of_axes_for_1_percent_of_volume": {"a": 0.37, "c": 0.26}}, "structure": {"cell": {"a": 4.918, "c": 6.782}, "sites": [["Ti", "3c", 0.5, 0, 0], ["Ge", "6i", 0.1661, 0.3322, 0]], "relaxed_in": "r²SCAN", "starting_structure": "a calculated one from the Alexandria database"}, "ground_state": {"method": "r²SCAN", "program": "dft", "energy_above_hull_meV_per_atom": 62, "magnetic_order": "none"}, "notes_on_the_results": {"notes": ["If it's really a metal, free electrons largely hide the infrared lines.", "A separate calculation of its harmonic spectrum, by frozen waves, found no imaginary mode at its own wavevectors.", "The remaining notes are on the crystal's structure and ground state.", "Another structure of this formula, one built by analogy with a form of HfGe₂, in space group Cmcm, lies 24 meV per atom below the crystal.", "Another structure of this formula, one from the Materials Project in space group Fddd, lies 14 meV per atom below the crystal."]}, "run_times": {"this_property": ["r²SCAN relaxation in a fixed cell, 5 runs (9 atoms, 800 k-points): from 9 s (2 steps) to 17 s (3 steps) on 16 vCPUs (AMD EPYC), summing to 60 s.", "r²SCAN DFPT Γ-point phonons with their ground state, 3 runs (9 atoms, 800 k-points): 8.3 to 12 min each on 16 vCPUs (AMD EPYC), summing to 29 min.", "Together these used 8.1 vCPU-hours."]}}